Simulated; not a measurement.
{"material": "amorphous Ta₀.₈Mg₀.₂O₂.₂ on SiGe₃", "family": "amorphous insulators on silicon, germanium and other cubic channels", "design": {"channel": "SiGe3", "host": "Ta", "guest": "Mg", "share": 0.2, "nitrogen": 0}, "what": "one periodic stack of amorphous Ta₀.₈Mg₀.₂O₂.₂ and SiGe₃(001), with two interfaces", "formula": "Mg8Ta32Ge64O104Si24", "method": "A stack is periodic, with two abrupt interfaces on SiGe₃(001), and has no native oxide, interlayer, hydrogen or fixed charge. The insulator has just enough extra anions to take the electrons of the faces' cut bonds. The channel is an unstrained, ordered cell of eight atoms, and not a random alloy. The insulator was melted and quenched between the faces by the learned potential PET-MAD, with every mass set to 25 u, under restraints that keep the channel whole, its back bonds free of anions, the anions apart and the film unpolarised. Then r²SCAN relaxed it for up to about eight steps at one k-point, with the channel's inner planes held, and lined up the two sides by the potentials at their atoms. The insulator's edges are medians over 6 cells of the glass alone, which PET-MAD quenched and r²SCAN relaxed. They are from PBE0 with 1/ε∞ of exact exchange, in one snapshot of PET-MAD's zero-point and 300 K vibrations. The channel's edges are HSE06's at r²SCAN's lattice, with the valence edge raised as spin–orbit coupling raises r²SCAN's. The code is our DFT code, but for the channel's lattice and spin–orbit shift and the glass's ε∞, which are VASP's.", "check_against_measurements": {"summary": "This method failed its check, against internal photoemission from one group on 12 channels and photoemission from seven groups on silicon. Between channels, a change in the insulator's conduction edge over the channel's valence edge was 0.68 eV off (root mean square), where 0.5 was allowed and predicting no change gives 0.70. A change of insulator was 0.69 eV off for electrons, against 0.64, and 0.87 for holes, against 0.92. Without silica, both were about twice as far off as predicting no change. Against internal photoemission, the conduction edges of insulators other than silica lay 0.5 eV too low on silicon, on average, and 0.5 eV too high on germanium. Barriers for holes were 0.7 eV too high on average, and Al₂O₃'s and HfO₂'s on silicon 0.9 to 2.3 eV too high. Nine of the alloy channels weren't compared, SiGe among them. The channel's gap, which the barrier for electrons subtracts, is unchecked, as are the density, the permittivity and the bonds.", "properties": {}}, "caveats": ["The potential feels no long-range field, and it sets where the ions near the interface end up, and so the interface's dipole. Melting eight pairs again in r²SCAN moved their mean barriers by up to 0.7 eV, and the standard errors leave that out.", "A stack has a gap if r²SCAN gives it over 0.3 eV at its one k-point. The others are averaged in, and the mean is unsound if they are the majority.", "By our own rule, a cell is partly crystallised if its cations' strongest Bragg peak is over half a perfect crystal's. Glassy ones have 0.15 to 0.4 of it, and some lie between.", "The hybrid's gaps of these glasses can miss those of real films by about 2 eV either way. Silica's is 9.9 eV against a measured 8.9 (Afanas'ev and Stesmans, 2000)."], "this_stack": {"electron_barrier_ev": 1.756, "hole_barrier_ev": 3.338, "r2scan_gap_at_one_k_point_ev": 1.165}, "mean_of_all_stacks": {"electron_barrier_ev": 1.416, "hole_barrier_ev": 3.678, "percent_with_a_gap": 90.0}, "partly_crystallised": false, "strongest_bragg_peak_of_the_cations": 0.151, "mean_atom_of_the_channel_faces": {"bonds_to_insulator_anions": 2.125, "bonds_to_insulator_cations": 0.0, "bonds_along_the_face": 0.0, "share_with_under_four_bonds": 0.0}, "largest_force_left_ev_angstrom": 0.092, "quench_ps": 14.1, "structure_from_learned_potential": {"lattice_angstrom": [[11.229, 0.0, 0.0], [0.0, 11.229, 0.0], [0.0, 0.0, 34.301]], "sites_fractional": [["Ge", 0.9802, 0.9723, 0.4041], ["Ge", 0.2728, 0.2753, 0.4066], ["Ge", 0.9901, 0.5377, 0.4112], ["Ge", 0.2233, 0.7288, 0.4103], ["Ge", 0.5216, 0.0095, 0.4033], ["Ge", 0.7272, 0.2198, 0.4053], ["Ge", 0.4973, 0.4719, 0.4094], ["Ge", 0.7679, 0.7757, 0.3971], ["Ge", 0.3718, 0.1232, 0.367], ["Ge", 0.3746, 0.6192, 0.3721], ["Ge", 0.8751, 0.1204, 0.3659], ["Ge", 0.8753, 0.6294, 0.3606], ["Si", 0.116, 0.3872, 0.3732], ["Si", 0.1299, 0.8715, 0.3666], ["Si", 0.6295, 0.3708, 0.3658], ["Si", 0.6275, 0.8832, 0.3605], ["Si", 0.2483, 0.9986, 0.3278], ["Si", 0.2462, 0.4984, 0.3301], ["Si", 0.7525, 0.003, 0.3243], ["Si", 0.7484, 0.4973, 0.3266], ["Ge", 0.0041, 0.2558, 0.3297], ["Ge", 0.0063, 0.7548, 0.3248], ["Ge", 0.5005, 0.2492, 0.3268], ["Ge", 0.4969, 0.7472, 0.3284], ["Ge", 0.1264, 0.1236, 0.2864], ["Ge", 0.3736, 0.3764, 0.2864], ["Ge", 0.1264, 0.6236, 0.2864], ["Ge", 0.3736, 0.8764, 0.2864], ["Ge", 0.6264, 0.1236, 0.2864], ["Ge", 0.8736, 0.3764, 0.2864], ["Ge", 0.6264, 0.6236, 0.2864], ["Ge", 0.8736, 0.8764, 0.2864], ["Ge", 0.0014, 0.9986, 0.2446], ["Ge", 0.2486, 0.2514, 0.2446], ["Ge", 0.0014, 0.4986, 0.2446], ["Ge", 0.2486, 0.7514, 0.2446], ["Ge", 0.5014, 0.9986, 0.2446], ["Ge", 0.7486, 0.2514, 0.2446], ["Ge", 0.5014, 0.4986, 0.2446], ["Ge", 0.7486, 0.7514, 0.2446], ["Ge", 0.3736, 0.1236, 0.2037], ["Ge", 0.3736, 0.6236, 0.2037], ["Ge", 0.8736, 0.1236, 0.2037], ["Ge", 0.8736, 0.6236, 0.2037], ["Si", 0.1264, 0.3764, 0.2037], ["Si", 0.1264, 0.8764, 0.2037], ["Si", 0.6264, 0.3764, 0.2037], ["Si", 0.6264, 0.8764, 0.2037], ["Si", 0.2486, 0.9986, 0.1637], ["Si", 0.2486, 0.4986, 0.1637], ["Si", 0.7486, 0.9986, 0.1637], ["Si", 0.7486, 0.4986, 0.1637], ["Ge", 0.0014, 0.2514, 0.1637], ["Ge", 0.0014, 0.7514, 0.1637], ["Ge", 0.5014, 0.2514, 0.1637], ["Ge", 0.5014, 0.7514, 0.1637], ["Ge", 0.1264, 0.1236, 0.1228], ["Ge", 0.3736, 0.3764, 0.1228], ["Ge", 0.1264, 0.6236, 0.1228], ["Ge", 0.3736, 0.8764, 0.1228], ["Ge", 0.6264, 0.1236, 0.1228], ["Ge", 0.8736, 0.3764, 0.1228], ["Ge", 0.6264, 0.6236, 0.1228], ["Ge", 0.8736, 0.8764, 0.1228], ["Ge", 0.0093, 0.9941, 0.0769], ["Ge", 0.2485, 0.2519, 0.0784], ["Ge", 0.0043, 0.499, 0.0814], ["Ge", 0.2471, 0.7544, 0.0804], ["Ge", 0.5003, 0.0036, 0.081], ["Ge", 0.7529, 0.2472, 0.0809], ["Ge", 0.5029, 0.4997, 0.0797], ["Ge", 0.7529, 0.7536, 0.0784], ["Ge", 0.3705, 0.1156, 0.0365], ["Ge", 0.3717, 0.6277, 0.04], ["Ge", 0.8789, 0.124, 0.0378], ["Ge", 0.8939, 0.6332, 0.0387], ["Si", 0.1347, 0.3915, 0.0391], ["Si", 0.1517, 0.8837, 0.0332], ["Si", 0.6374, 0.3804, 0.0408], ["Si", 0.6361, 0.8954, 0.0402], ["Si", 0.2855, 0.9892, 0.9785], ["Si", 0.2603, 0.5252, 0.9897], ["Si", 0.74, 0.0273, 0.9947], ["Si", 0.7827, 0.4878, 0.0049], ["Ge", 0.9805, 0.2822, 0.0004], ["Ge", 0.0506, 0.7277, 0.9928], ["Ge", 0.5349, 0.2316, 0.0007], ["Ge", 0.4846, 0.7905, 0.0049], ["Mg", 0.6268, 0.244, 0.9092], ["O", 0.4807, 0.9989, 0.5159], ["O", 0.3048, 0.7061, 0.8113], ["O", 0.5986, 0.0931, 0.7951], ["O", 0.4323, 0.5125, 0.7011], ["O", 0.0205, 0.7701, 0.9438], ["O", 0.0405, 0.2724, 0.8482], ["O", 0.4523, 0.1346, 0.6487], ["O", 0.5986, 0.5191, 0.6418], ["O", 0.4538, 0.5465, 0.5781], ["O", 0.6392, 0.0716, 0.901], ["Ta", 0.2104, 0.9838, 0.6991], ["Ta", 0.1718, 0.6133, 0.78], ["O", 0.0289, 0.5276, 0.7601], ["O", 0.2877, 0.8408, 0.7007], ["O", 0.8584, 0.2158, 0.5369], ["O", 0.0578, 0.9449, 0.7225], ["O", 0.869, 0.3894, 0.9847], ["Ta", 0.7493, 0.1333, 0.776], ["O", 0.5922, 0.2355, 0.517], ["Ta", 0.8599, 0.4689, 0.8819], ["O", 0.2372, 0.0326, 0.6472], ["O", 0.1866, 0.8417, 0.8668], ["O", 0.4325, 0.9646, 0.875], ["O", 0.359, 0.3827, 0.8926], ["O", 0.6769, 0.6572, 0.5128], ["O", 0.8628, 0.1175, 0.8881], ["Ta", 0.6681, 0.6593, 0.9284], ["O", 0.1629, 0.1992, 0.5917], ["O", 0.4396, 0.7584, 0.5164], ["Mg", 0.4291, 0.0822, 0.7669], ["O", 0.504, 0.2839, 0.7101], ["O", 0.1859, 0.2393, 0.6689], ["O", 0.0803, 0.4654, 0.6745], ["Ta", 0.7217, 0.5719, 0.4718], ["O", 0.791, 0.9649, 0.9553], ["O", 0.2475, 0.9802, 0.5018], ["O", 0.6512, 0.1362, 0.9809], ["O", 0.2276, 0.2026, 0.4512], ["O", 0.1262, 0.5007, 0.824], ["O", 0.285, 0.0855, 0.731], ["Ta", 0.4703, 0.6312, 0.7995], ["O", 0.8831, 0.5311, 0.4489], ["O", 0.6987, 0.6953, 0.4339], ["O", 0.5274, 0.2501, 0.8573], ["Ta", 0.4375, 0.5054, 0.6283], ["Mg", 0.5507, 0.6744, 0.5527], ["O", 0.6423, 0.0702, 0.5816], ["Ta", 0.2928, 0.1908, 0.6262], ["O", 0.4173, 0.2595, 0.7825], ["O", 0.8324, 0.2535, 0.7997], ["O", 0.4343, 0.527, 0.8465], ["Ta", 0.4298, 0.3524, 0.8299], ["O", 0.0956, 0.767, 0.7812], ["Ta", 0.6285, 0.8719, 0.6993], ["O", 0.3955, 0.7429, 0.8921], ["O", 0.2608, 0.3053, 0.8316], ["Ta", 0.1676, 0.4086, 0.8679], ["O", 0.6165, 0.1209, 0.4233], ["O", 0.7106, 0.9366, 0.8418], ["Ta", 0.7717, 0.9649, 0.8976], ["O", 0.0906, 0.0541, 0.8939], ["Ta", 0.7265, 0.6416, 0.6362], ["O", 0.811, 0.6194, 0.8982], ["Ta", 0.0068, 0.1935, 0.8987], ["O", 0.5292, 0.0208, 0.72], ["O", 0.0726, 0.1779, 0.5216], ["Ta", 0.8007, 0.3271, 0.6911], ["O", 0.7625, 0.4371, 0.5092], ["O", 0.9245, 0.8903, 0.8861], ["O", 0.7001, 0.2328, 0.6552], ["O", 0.8708, 0.4775, 0.8277], ["O", 0.6457, 0.7183, 0.5984], ["Mg", 0.5569, 0.0646, 0.8505], ["O", 0.5615, 0.5598, 0.906], ["Ta", 0.5689, 0.148, 0.6853], ["Ta", 0.366, 0.6839, 0.7006], ["O", 0.4795, 0.9172, 0.4422], ["O", 0.3079, 0.1171, 0.9541], ["O", 0.9969, 0.2168, 0.9533], ["Ta", 0.1464, 0.0971, 0.4833], ["O", 0.9486, 0.263, 0.6884], ["O", 0.9753, 0.368, 0.5937], ["Ta", 0.3808, 0.5829, 0.9014], ["O", 0.662, 0.8518, 0.7536], ["O", 0.9187, 0.115, 0.607], ["O", 0.2675, 0.3797, 0.9752], ["O", 0.2172, 0.5581, 0.8903], ["Ta", 0.1106, 0.337, 0.704], ["O", 0.4647, 0.6855, 0.7478], ["Ta", 0.9327, 0.4014, 0.7812], ["O", 0.8543, 0.0109, 0.7638], ["Ta", 0.9994, 0.2188, 0.5765], ["O", 0.1797, 0.2684, 0.9073], ["O", 0.7545, 0.3572, 0.8971], ["O", 0.1922, 0.9275, 0.9483], ["O", 0.343, 0.6354, 0.6472], ["O", 0.3861, 0.3688, 0.425], ["O", 0.0498, 0.2898, 0.7615], ["O", 0.0111, 0.4243, 0.8991], ["Mg", 0.9639, 0.4942, 0.6325], ["O", 0.1088, 0.6316, 0.4269], ["Mg", 0.1315, 0.1914, 0.8051], ["O", 0.5262, 0.4509, 0.7858], ["O", 0.6701, 0.8166, 0.9041], ["O", 0.2255, 0.636, 0.7276], ["O", 0.3596, 0.5674, 0.9558], ["Mg", 0.7584, 0.0887, 0.6231], ["O", 0.4966, 0.2794, 0.9493], ["O", 0.5039, 0.7971, 0.8203], ["O", 0.8727, 0.8704, 0.4211], ["O", 0.1405, 0.5995, 0.9797], ["O", 0.7212, 0.5661, 0.9706], ["O", 0.5005, 0.7913, 0.6805], ["O", 0.3614, 0.3524, 0.6279], ["Ta", 0.0839, 0.8851, 0.9068], ["O", 0.8119, 0.4647, 0.663], ["O", 0.3863, 0.1611, 0.576], ["O", 0.3387, 0.9776, 0.8032], ["Ta", 0.3229, 0.277, 0.9375], ["O", 0.8223, 0.4096, 0.7414], ["O", 0.7382, 0.7599, 0.6775], ["O", 0.3266, 0.5138, 0.7796], ["O", 0.5865, 0.4866, 0.452], ["Mg", 0.4923, 0.8723, 0.9199], ["Ta", 0.7504, 0.2786, 0.504], ["O", 0.4088, 0.908, 0.973], ["O", 0.8652, 0.8033, 0.7957], ["O", 0.7156, 0.1981, 0.7271], ["Ta", 0.5228, 0.1167, 0.5504], ["Ta", 0.9996, 0.9093, 0.7743], ["O", 0.0357, 0.0292, 0.4497], ["Ta", 0.3468, 0.8638, 0.8405], ["O", 0.6788, 0.0021, 0.6666], ["O", 0.2578, 0.3627, 0.7295], ["Ta", 0.3863, 0.8773, 0.4868], ["O", 0.872, 0.6274, 0.6136], ["O", 0.7931, 0.2548, 0.4514], ["O", 0.2755, 0.7936, 0.4532], ["Ta", 0.7017, 0.8064, 0.8045], ["Ta", 0.4168, 0.3982, 0.742], ["O", 0.652, 0.647, 0.8068], ["O", 0.0732, 0.0236, 0.8018], ["O", 0.5549, 0.7437, 0.961]]}, "structure_after_r2scan": {"lattice_angstrom": [[11.229, 0.0, 0.0], [0.0, 11.229, 0.0], [0.0, 0.0, 34.301]], "sites_fractional": [["Ge", 0.976, 0.9703, 0.4046], ["Ge", 0.2686, 0.2766, 0.4091], ["Ge", 0.9862, 0.5379, 0.4137], ["Ge", 0.2174, 0.7251, 0.4103], ["Ge", 0.5182, 0.0097, 0.4054], ["Ge", 0.7219, 0.2177, 0.4048], ["Ge", 0.4914, 0.4686, 0.4092], ["Ge", 0.7648, 0.7756, 0.4001], ["Ge", 0.3665, 0.1222, 0.3695], ["Ge", 0.3719, 0.6191, 0.3728], ["Ge", 0.8721, 0.1188, 0.3664], ["Ge", 0.8699, 0.6277, 0.3629], ["Si", 0.1139, 0.3867, 0.3748], ["Si", 0.126, 0.87, 0.3674], ["Si", 0.6249, 0.3691, 0.366], ["Si", 0.6251, 0.8825, 0.363], ["Si", 0.2467, 0.9971, 0.328], ["Si", 0.2451, 0.4975, 0.3302], ["Si", 0.7498, 0.0001, 0.3247], ["Si", 0.7464, 0.4957, 0.3267], ["Ge", 0.0034, 0.255, 0.3299], ["Ge", 0.0023, 0.7517, 0.3254], ["Ge", 0.4968, 0.2456, 0.3271], ["Ge", 0.4964, 0.747, 0.3286], ["Ge", 0.1264, 0.1236, 0.2864], ["Ge", 0.3736, 0.3764, 0.2864], ["Ge", 0.1264, 0.6236, 0.2864], ["Ge", 0.3736, 0.8764, 0.2864], ["Ge", 0.6264, 0.1236, 0.2864], ["Ge", 0.8736, 0.3764, 0.2864], ["Ge", 0.6264, 0.6236, 0.2864], ["Ge", 0.8736, 0.8764, 0.2864], ["Ge", 0.0014, 0.9986, 0.2446], ["Ge", 0.2486, 0.2514, 0.2446], ["Ge", 0.0014, 0.4986, 0.2446], ["Ge", 0.2486, 0.7514, 0.2446], ["Ge", 0.5014, 0.9986, 0.2446], ["Ge", 0.7486, 0.2514, 0.2446], ["Ge", 0.5014, 0.4986, 0.2446], ["Ge", 0.7486, 0.7514, 0.2446], ["Ge", 0.3736, 0.1236, 0.2037], ["Ge", 0.3736, 0.6236, 0.2037], ["Ge", 0.8736, 0.1236, 0.2037], ["Ge", 0.8736, 0.6236, 0.2037], ["Si", 0.1264, 0.3764, 0.2037], ["Si", 0.1264, 0.8764, 0.2037], ["Si", 0.6264, 0.3764, 0.2037], ["Si", 0.6264, 0.8764, 0.2037], ["Si", 0.2486, 0.9986, 0.1637], ["Si", 0.2486, 0.4986, 0.1637], ["Si", 0.7486, 0.9986, 0.1637], ["Si", 0.7486, 0.4986, 0.1637], ["Ge", 0.0014, 0.2514, 0.1637], ["Ge", 0.0014, 0.7514, 0.1637], ["Ge", 0.5014, 0.2514, 0.1637], ["Ge", 0.5014, 0.7514, 0.1637], ["Ge", 0.1264, 0.1236, 0.1228], ["Ge", 0.3736, 0.3764, 0.1228], ["Ge", 0.1264, 0.6236, 0.1228], ["Ge", 0.3736, 0.8764, 0.1228], ["Ge", 0.6264, 0.1236, 0.1228], ["Ge", 0.8736, 0.3764, 0.1228], ["Ge", 0.6264, 0.6236, 0.1228], ["Ge", 0.8736, 0.8764, 0.1228], ["Ge", 0.0064, 0.9944, 0.0782], ["Ge", 0.2478, 0.251, 0.0794], ["Ge", 0.002, 0.5002, 0.0823], ["Ge", 0.2461, 0.7539, 0.0811], ["Ge", 0.4987, 0.0046, 0.0815], ["Ge", 0.7497, 0.248, 0.0813], ["Ge", 0.5005, 0.501, 0.0809], ["Ge", 0.751, 0.7537, 0.0801], ["Ge", 0.3655, 0.1149, 0.0371], ["Ge", 0.3659, 0.6221, 0.0411], ["Ge", 0.8742, 0.1212, 0.0389], ["Ge", 0.8866, 0.6323, 0.0407], ["Si", 0.1313, 0.3889, 0.0406], ["Si", 0.1432, 0.8811, 0.0347], ["Si", 0.6297, 0.38, 0.0414], ["Si", 0.632, 0.8901, 0.0414], ["Si", 0.2738, 0.9805, 0.9831], ["Si", 0.2472, 0.514, 0.9941], ["Si", 0.7306, 0.0246, 0.9977], ["Si", 0.7763, 0.4873, 0.0077], ["Ge", 0.9754, 0.2809, 0.0032], ["Ge", 0.0426, 0.7233, 0.9966], ["Ge", 0.5245, 0.2312, 0.0025], ["Ge", 0.4785, 0.783, 0.0087], ["Mg", 0.6104, 0.2439, 0.9081], ["O", 0.4706, 0.9917, 0.52], ["O", 0.2862, 0.7007, 0.813], ["O", 0.5836, 0.0861, 0.7979], ["O", 0.4059, 0.5112, 0.7024], ["O", 0.0055, 0.7679, 0.9484], ["O", 0.0242, 0.2656, 0.8507], ["O", 0.4347, 0.1309, 0.65], ["O", 0.5743, 0.5075, 0.6466], ["O", 0.431, 0.5328, 0.5824], ["O", 0.6281, 0.0716, 0.9018], ["Ta", 0.1892, 0.9932, 0.6969], ["Ta", 0.1529, 0.6123, 0.782], ["O", 0.009, 0.5247, 0.7623], ["O", 0.2535, 0.8416, 0.6995], ["O", 0.8409, 0.2063, 0.5353], ["O", 0.0392, 0.9522, 0.7229], ["O", 0.865, 0.3893, 0.9891], ["Ta", 0.7289, 0.1313, 0.7763], ["O", 0.5786, 0.2332, 0.5182], ["Ta", 0.8438, 0.4653, 0.8805], ["O", 0.2332, 0.0201, 0.6429], ["O", 0.1734, 0.8353, 0.8697], ["O", 0.4186, 0.9535, 0.8796], ["O", 0.3473, 0.3744, 0.8936], ["O", 0.6608, 0.6454, 0.5163], ["O", 0.8507, 0.1108, 0.8907], ["Ta", 0.6545, 0.6513, 0.9305], ["O", 0.1364, 0.2067, 0.5965], ["O", 0.4236, 0.7546, 0.5196], ["Mg", 0.4125, 0.0758, 0.769], ["O", 0.4856, 0.2825, 0.7105], ["O", 0.1578, 0.1916, 0.6768], ["O", 0.0656, 0.4388, 0.6721], ["Ta", 0.7146, 0.5726, 0.4735], ["O", 0.7791, 0.9653, 0.9575], ["O", 0.2429, 0.9789, 0.5004], ["O", 0.6394, 0.1317, 0.9859], ["O", 0.2199, 0.2101, 0.4545], ["O", 0.1107, 0.5045, 0.8268], ["O", 0.2724, 0.0703, 0.7333], ["Ta", 0.4506, 0.6257, 0.7992], ["O", 0.8785, 0.5335, 0.4519], ["O", 0.6972, 0.7066, 0.4401], ["O", 0.51, 0.2443, 0.8574], ["Ta", 0.4126, 0.4956, 0.6329], ["Mg", 0.529, 0.6597, 0.5543], ["O", 0.6203, 0.0712, 0.5844], ["Ta", 0.2741, 0.1798, 0.6252], ["O", 0.3988, 0.2542, 0.7832], ["O", 0.8109, 0.2518, 0.8001], ["O", 0.4161, 0.5213, 0.847], ["Ta", 0.4124, 0.3475, 0.8302], ["O", 0.0773, 0.7665, 0.783], ["Ta", 0.6055, 0.8673, 0.7002], ["O", 0.3802, 0.7311, 0.8947], ["O", 0.2424, 0.3038, 0.8326], ["Ta", 0.1505, 0.4057, 0.8695], ["O", 0.613, 0.1211, 0.4257], ["O", 0.6933, 0.9223, 0.8451], ["Ta", 0.7569, 0.9597, 0.9], ["O", 0.0774, 0.0478, 0.9003], ["Ta", 0.7077, 0.6282, 0.639], ["O", 0.7935, 0.6138, 0.8979], ["Ta", 0.9932, 0.1881, 0.9014], ["O", 0.5127, 0.0194, 0.722], ["O", 0.0646, 0.1647, 0.5252], ["Ta", 0.7772, 0.3223, 0.6904], ["O", 0.7523, 0.4324, 0.5106], ["O", 0.9111, 0.8863, 0.8903], ["O", 0.681, 0.2252, 0.6552], ["O", 0.8503, 0.4745, 0.8261], ["O", 0.6235, 0.6992, 0.601], ["Mg", 0.5393, 0.0543, 0.8529], ["O", 0.5479, 0.548, 0.9089], ["Ta", 0.5503, 0.1442, 0.6861], ["Ta", 0.3368, 0.6885, 0.7007], ["O", 0.4803, 0.9197, 0.4459], ["O", 0.2916, 0.1098, 0.9575], ["O", 0.9822, 0.2162, 0.9555], ["Ta", 0.1395, 0.0969, 0.4839], ["O", 0.9219, 0.2529, 0.6901], ["O", 0.9457, 0.3623, 0.5921], ["Ta", 0.3685, 0.5704, 0.9042], ["O", 0.6397, 0.8485, 0.7546], ["O", 0.8998, 0.1094, 0.6075], ["O", 0.2611, 0.367, 0.9775], ["O", 0.2022, 0.5479, 0.8946], ["Ta", 0.0896, 0.3156, 0.7045], ["O", 0.4367, 0.6853, 0.7484], ["Ta", 0.9069, 0.4006, 0.7794], ["O", 0.8352, 0.0101, 0.7657], ["Ta", 0.9753, 0.2132, 0.5755], ["O", 0.1648, 0.2665, 0.9093], ["O", 0.7409, 0.3541, 0.8973], ["O", 0.1885, 0.9138, 0.9505], ["O", 0.3178, 0.6304, 0.6487], ["O", 0.3838, 0.3676, 0.4281], ["O", 0.0255, 0.2849, 0.7618], ["O", 0.9938, 0.424, 0.8998], ["Mg", 0.9478, 0.4868, 0.6313], ["O", 0.103, 0.6334, 0.4299], ["Mg", 0.1084, 0.19, 0.8061], ["O", 0.5045, 0.4469, 0.7854], ["O", 0.655, 0.8132, 0.9099], ["O", 0.201, 0.6351, 0.7288], ["O", 0.3448, 0.5558, 0.9581], ["Mg", 0.7406, 0.0793, 0.624], ["O", 0.4851, 0.271, 0.9506], ["O", 0.4859, 0.788, 0.8227], ["O", 0.8726, 0.8676, 0.4236], ["O", 0.1325, 0.5972, 0.9832], ["O", 0.7176, 0.5643, 0.9723], ["O", 0.4718, 0.7951, 0.682], ["O", 0.3304, 0.3438, 0.635], ["Ta", 0.0726, 0.8782, 0.9105], ["O", 0.7929, 0.4591, 0.6618], ["O", 0.3651, 0.1599, 0.577], ["O", 0.3284, 0.9764, 0.8085], ["Ta", 0.3104, 0.2668, 0.9387], ["O", 0.7957, 0.4106, 0.7401], ["O", 0.7094, 0.7466, 0.6804], ["O", 0.3048, 0.5094, 0.7798], ["O", 0.5829, 0.4895, 0.4515], ["Mg", 0.4734, 0.8581, 0.924], ["Ta", 0.7356, 0.2761, 0.5024], ["O", 0.3996, 0.8999, 0.9782], ["O", 0.8476, 0.801, 0.7955], ["O", 0.6939, 0.1975, 0.7278], ["Ta", 0.5062, 0.1166, 0.5513], ["Ta", 0.9829, 0.909, 0.774], ["O", 0.0303, 0.0312, 0.4498], ["Ta", 0.3326, 0.8563, 0.8438], ["O", 0.6607, 0.9958, 0.6681], ["O", 0.2349, 0.3512, 0.7302], ["Ta", 0.3789, 0.8723, 0.4876], ["O", 0.8572, 0.6286, 0.6184], ["O", 0.7858, 0.2592, 0.4505], ["O", 0.2753, 0.7881, 0.453], ["Ta", 0.6849, 0.8005, 0.8048], ["Ta", 0.3932, 0.3937, 0.7418], ["O", 0.6327, 0.6416, 0.8059], ["O", 0.0539, 0.0204, 0.8033], ["O", 0.5378, 0.7273, 0.9641]]}, "definitions": "The barrier for holes is the channel's valence edge less the insulator's, and that for electrons is the insulator's conduction edge less the channel's. By our own rule, the glass's valence edge passes over one filled level for every 20 anions, which in oxides usually puts it 0.2 to 0.7 eV under the highest, and with nitrogen can put it further. Its conduction edge passes over up to as many empty levels that are spread over fewer than ten atoms.", "run_times": ["r²SCAN and HSE06 on the channel's crystal in our DFT code (8 atoms): 227 s on 16 vCPUs (AMD EPYC).", "melt, quench and vibrations of the glass with PET-MAD, 6 runs (96 atoms): 1,979 to 2,067 s each on 4 vCPUs (AMD EPYC).", "r²SCAN relaxation of the glass in our DFT code, 6 runs (96 atoms): 147 to 316 s each on 16 vCPUs (AMD EPYC).", "levels of the glass in our DFT code, once with HSE06 and twice with dielectric-dependent PBE0, 6 runs (96 atoms): 260 to 437 s each on 16 vCPUs (AMD EPYC, Intel Xeon).", "melt and quench of the insulator on the channel with PET-MAD, 10 runs (232 atoms): 490 to 1,484 s each on 16 vCPUs (AMD EPYC, Intel Xeon).", "r²SCAN relaxation of the stack in our DFT code, 10 runs (232 atoms): 252 to 480 s each on 16 vCPUs (AMD EPYC, Intel Xeon)."]}